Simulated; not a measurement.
{"formula": "CeRhAl", "space_group": "Pnma", "property": "dilute substitutional solute", "of": {"solute": "Si"}, "method": {"name": "r²SCAN supercell, relaxed in a fixed cell and corrected for its strain", "program": "dft", "known_error": "In pure non-magnetic metals, plain r²SCAN missed 22 measured heats of solution by 0.13 eV on average and up to 0.5, 32 changes of volume by 0.6 Å³ and up to 3.8, with transition metals' the worst, and 18 bindings with a vacancy by 0.07 eV and up to 0.2, and all three heats at saturation were 0.3 to 0.7 eV too high; no compound was checked; no magnet was checked in this functional."}, "notes": ["One atom of Si took the place of one of Al or Rh or Ce in a ferromagnetic supercell of 96 atoms that repeats every 11.1 Å, and the atoms were relaxed in the fixed cell. Each of six unlike sites was calculated.", "An element's sites are numbered in the order in which the structure lists them.", "The remaining notes are on the crystal's structure and ground state.", "r²SCAN leaves the 4f electron of trivalent Ce at the Fermi level, which can make an insulator a metal. A partly filled 4f shell has several states in r²SCAN, and a calculation can end in one that is up to 0.1 eV per atom above the lowest.", "r²SCAN can give a metal moments that are too large, or that the real one lacks, and can choose the wrong order."], "caution": "The crystal's structure or ground state is in some doubt; see the notes after the results.", "structure": {"cell": {"a": 7.108, "b": 4.236, "c": 15.767}, "sites": [["Ce", "4c", 0.026, 0.25, 0.2201], ["Ce", "4c", 0.1536, 0.25, 0.4403], ["Rh", "4c", 0.2114, 0.25, 0.0777], ["Rh", "4c", 0.2664, 0.25, 0.8174], ["Al", "4c", 0.0069, 0.25, 0.9392], ["Al", "4c", 0.1481, 0.25, 0.6499]], "relaxed_in": "r²SCAN", "starting_structure": "a calculated one from the Materials Project"}, "values": {"replaces": "Al", "site": ["Al", "4c", 0.1481, 0.25, 0.6499], "heat_of_solution_from_its_element_eV": -1.42, "chemical_potential_of_the_replaced_atom_for_that_heat_from_its_element_eV": -1.05, "heat_of_solution_at_saturation_eV": 0.02, "change_of_volume_Å3_per_solute_atom": -4.4}, "ground_state": {"method": "r²SCAN", "program": "dft", "energy_above_hull_meV_per_atom": 0, "magnetic_order": "ferromagnetic", "kind_of_order_is_decided_in_this_method": false}, "notes_on_the_results": {"notes": ["Its heat of solution on Al2 is −1.42 eV, counted from Si (space group Fd-3m), so dissolving it gives off heat. That is for the growth of the host that favours the solute most, with a chemical potential, counted from the element at 0 K, of −1.05 eV for Al, in equilibrium with solid CeRh from the Materials Project. The heat would be −1.30 eV on Rh2, −1.16 eV on Al1, −0.66 eV on Rh1, 0.96 eV on Ce2 and 1.15 eV on Ce1, in the growth that favours each. So those differences needn't be site preferences. The Si prefers the site of Al2 to that of Rh2 by 0.63 eV where the host is grown poorest in Al or Ce, and the site of Rh2 to that of Al2 by 0.19 eV where it is poorest in Rh. At saturation the heat on Al2 is 0.02 eV, with chemical potentials, counted from the elements at 0 K, of −1.21 eV for Si and −0.83 eV for Al, in equilibrium with solid RhAl from the Materials Project, solid Ce₅Si₄ from the Materials Project and solid Ce₄Rh₄Si₃ from the Materials Project. With little or no cost even then, it may dissolve far beyond the dilute limit, or form a compound that isn't listed.", "With the Si on Al2, relaxing moves the nearest atoms: 4 Rh by 0.07 Å inwards; 1 Al by under 0.01 Å. The Si ends 0.02 Å off the site, and as nearest neighbours has 4 Rh at 2.54 to 2.72 Å and 1 Al at 2.92 Å. By the cell's stress and the host's bulk modulus, each atom of Si would shrink the crystal by 4.4 Å³, or 22% of a mean atom's volume. The Si has next to no moment. It changes the crystal's net moment by −0.49 μB.", "On Rh2 the Si would change the volume by +4.0 Å³, and has 3 Al at 2.65 to 2.76 Å and 6 Ce at 3.05 to 3.09 Å. On Al1 it would change the volume by −3.2 Å³, and has 4 Rh at 2.53 to 2.58 Å and 3 Al at 2.87 to 2.95 Å. On Rh1 it would change the volume by +2.8 Å³, and has 5 Al at 2.62 to 2.72 Å and 4 Ce at 2.96 to 3.09 Å. On Ce2 it would change the volume by −7.8 Å³, ends 0.87 Å off the site, and has 3 Rh at 2.47 to 2.50 Å and 2 Al at 2.76 Å.", "With the Si on Ce1, a check fails. It changes the moments of atoms over 5.1 Å away by up to 0.4 μB, so the supercell has left the crystal's magnetic state. That bears only on a much dearer site's figure.", "No site between the atoms was calculated. Each cell was relaxed again after the Si had been pushed 0.3 Å off its place, so that no symmetry could hold it. That gained no more than 0.02 eV. A lower form may still have been missed. Zero-point motion and the entropy of vibrations are left out.", "The remaining notes are on the crystal's structure and ground state.", "The magnetic order is undecided, since the lowest states are too close to rank with confidence."]}, "run_times": {"this_property": ["Choice of a supercell: 1 s on 16 vCPUs (AMD EPYC).", "r²SCAN single point (24 atoms, 384 k-points, spin-polarised): 6.0 min on 4 vCPUs (Intel Xeon Platinum 8488C).", "r²SCAN single point, 2 runs (24 atoms, 384 k-points, spin-polarised): 1.8 to 2.7 min each on 16 vCPUs (Intel Xeon).", "r²SCAN single point, 6 runs (96 atoms, 96 k-points, spin-polarised): 15 to 18 min each on 32 vCPUs (Intel Xeon), summing to 1.7 h.", "r²SCAN relaxation in a fixed cell, 18 runs (96 atoms, 8 k-points, spin-polarised): from 3.6 min (4 steps) to 14 min (18 steps) on 16 vCPUs (Intel Xeon), summing to 2.4 h.", "Together these used 94 vCPU-hours.", "Its runs, timed or not, include those on the perfect crystal, but not any shared ones behind its elements' energies and its competing phases."]}}